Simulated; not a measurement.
{"formula": "V7W", "space_group": "R-3m", "property": "magnetic ground state among collinear orders", "method": {"name": "r²SCAN", "program": "dft", "known_error": "On metals of V to Ni other than oxides and halides in our tests, it told rightly whether a magnet has a net moment or is an antiferromagnet in 82 of 96, made strong magnets' net moments 14% too large on average, and gave moments to 13 of 22 that have no magnetic order. Its competing phases and elements may have used any of our builds. Put on one zero, their energies agreed within 0.13 meV per atom in nine of ten, but about one magnetic run in fifty ended in another state."}, "notes": ["The moments are spins alone, and a site's is that within a sphere whose radius is about 0.4 of its atom's shortest bond.", "A label such as V1 counts that element's sites, in the structure's order.", "The values with spin–orbit coupling rest on a further run, with no atom moved and the spins started along c. All the others leave it out.", "Plain r²SCAN's moments in the antiferromagnetic metals that we tested were about right where the measured ones are large, but 1 to 2 μB too high where those are about 2 μB or less. Plain r²SCAN also gives moments, small or large, to many metals that have no magnetic order."], "caution": "Some of these results are doubtful; see the notes after them.", "values": {"magnetic_order": "antiferromagnetic", "kind_of_order_is_decided_in_this_method": false, "net_moment_μB_per_formula_unit": 0.0, "site_moments_μB": {"V1": [0.35, -0.35], "V2": [0.63, -0.63], "V3": [0.4, -0.4], "W": [0.14, -0.14]}, "with_spin_orbit": {"sizes_of_spin_moments_μB": {"V": {"from": 0.38, "to": 0.65}}}, "without_it_on_the_same_k_points": {"sizes_of_spin_moments_μB": {"V": {"from": 0.37, "to": 0.66}}}, "list_of_orders": [{"order": "the ground state's order (spins opposed in none of the V1–V3 pairs at 2.58 Å and all of the V1–V1 pairs at 2.58 Å)", "energy_meV_per_magnetic_atom": -3.3}, {"order": "spins opposed in all of the V1–V3 pairs at 2.58 Å and none of the V1–V1 pairs at 2.58 Å", "energy_meV_per_magnetic_atom": -3.3}, {"order": "parallel spins (0.1 μB on V)", "energy_meV_per_magnetic_atom": 0}]}, "structure": {"cell": {"a": 8.506, "c": 10.488}, "sites": [["V", "6c", 0, 0, 0.1232], ["V", "18h", 0.166, 0.834, 0.2074], ["V", "18h", 0.1654, 0.8346, 0.9572], ["W", "6c", 0, 0, 0.3732]], "relaxed_in": "r²SCAN", "starting_structure": "a calculated one from the Alexandria database"}, "ground_state": {"method": "r²SCAN", "program": "dft", "energy_above_hull_meV_per_atom": 9}, "notes_on_the_results": {"notes": ["By their coarse meshes of k-points, the list's energies can be several meV off.", "The magnetic order is undecided, since the lowest states are too close to rank with confidence. The values are for one of them. Spins are opposed in all of the V1–V1 pairs at 2.58 Å and in 2/3 of the V3–V3 pairs at 2.60 Å. DFT often gives a metal weak moments that the real one lacks, so this one's may not be real.", "This is the lowest state found from 12 collinear starts. The list's distances and energies, per V, are from rougher runs with fewer k-points, on the structure relaxed from parallel spins. With the two compared states relaxed and with the full k-points, this state lies 3.9 meV per V below the state without moments. The list leaves out the state without moments, which lies at +0.6."]}}